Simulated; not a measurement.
{"formula": "Nd7Co6Al7", "space_group": "P4/mbm", "property": "Bader charges", "method": {"name": "r²SCAN, with Bader's analysis of the density", "program": "our DFT code", "known_error": "In our tests on ten compounds of lanthanides with 4f in the core, our DFT code's charge on the lanthanide was 0.03 to 0.08 e higher than VASP's, and no other element's differed by more."}, "notes": ["Sites are numbered by element in the order of the structure's list, and are given only where an element's atoms differ by 0.05 e or more.", "A Bader charge is not an oxidation state: in a salt it's usually smaller, and in an alloy it also counts how the atoms share the space.", "Our own script averages the atoms' charges, and gives any maximum of the density on a bond between two like atoms of a non-metal or metalloid to those atoms.", "Electrons between the atoms, as in an electride, count as an atom's unless the density has a maximum there.", "The remaining notes are on the crystal's structure and ground state.", "Nd is calculated as trivalent, with its 4f electrons held in the core, so their moment and levels are left out. Its PAW file is pslibrary's, regenerated with an added f projector that was set by agreement with VASP.", "r²SCAN puts the magnetic metals Cr, Fe and Co too low in energy beside many of their compounds, so one that has been made can seem unstable, most of all where that element is among its competing phases.", "r²SCAN can give a metal moments that are too large, or that the real one lacks, and can choose the wrong order."], "caution": "The crystal's structure or ground state is in some doubt; see the notes after the results.", "structure": {"cell": {"a": 13.804, "c": 4.203}, "sites": [["Nd", "2a", 0, 0, 0], ["Nd", "4h", 0.1329, 0.6329, 0.5], ["Nd", "8i", 0.0455, 0.2612, 0], ["Co", "4h", 0.427, 0.927, 0.5], ["Co", "8i", 0.1676, 0.7878, 0], ["Al", "2d", 0, 0.5, 0], ["Al", "4h", 0.2877, 0.7877, 0.5], ["Al", "8j", 0.1001, 0.8611, 0.5]], "relaxed_in": "r²SCAN", "starting_structure": "a calculated one from the Materials Project"}, "values": {"mean_charges_e": {"Nd": 1.2, "Co": -1.71, "Al": 0.26}, "charges_of_unlike_sites_e": {"Co1": -1.53, "Co2": -1.79, "Al1": 0.39, "Al2": 0.49, "Al3": 0.11}, "mean_basin_volumes_Å3": {"Nd": 21.1, "Co": 21.9, "Al": 17.3}}, "ground_state": {"method": "r²SCAN", "program": "our DFT code", "energy_above_hull_meV_per_atom": 56, "magnetic_order_without_4f_moments": "antiferromagnetic"}, "notes_on_the_results": {"notes": ["The remaining notes are on the crystal's structure and ground state.", "In its magnetic order, a distortion shifts atoms by up to 0.02 Å, which is averaged out in the structure that is given."]}, "run_times": {"this_property": ["Our DFT code, r²SCAN single point with Bader charges (80 atoms, 54 k-points, spin-polarised): 28 min on 16 vCPUs (Intel Xeon)."]}}